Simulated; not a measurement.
{"formula": "Y3Al5O12", "space_group": "Ia-3d", "property": "point defect", "of": {"defect": "La on Al's site", "site": ["Al", "16a", 0, 0, 0]}, "method": {"name": "r²SCAN supercell at one k-point, searched from several starting structures in PBEsol, corrected for its size, and set against HSE06's band edges, with the energies of the states that are stable or nearly so from a larger supercell of 160 atoms", "program": "VASP 6.6.1, with our DFT code for the band edges and the permittivity, and pydefect 0.10.1 for the correction", "known_error": "This sort of defect wasn't checked systematically, but donors' levels deeper than 0.1 eV were 0.4 eV from measured ones on average, and anion vacancies' 0.6 eV, and localised holes were up to 0.8 eV too deep; formation energies were 0.5 eV off for Schottky and Frenkel pairs, nearly all in halides, and a like calculation of neutral oxygen vacancies was 0.8 eV off; those tests had no larger supercell."}, "notes": ["Where La has a partly filled d or f shell, its levels are less sure, since r²SCAN misplaces such a shell.", "An electron that might trap itself beside it wasn't sought. Only the nearest neighbours are listed, so longer bonds may be left out. An element's sites are numbered in the order in which the structure lists them. HSE06 often makes so wide a gap too narrow, by a few tenths of an eV or, in the widest, by over 2 eV, so levels may lie further from one edge or both than is given, and one just inside the true gap may be missed. The edges' error also passes into the formation energies of charged states, and of those with a shallow or localised carrier.", "The remaining notes are on the crystal's structure and ground state.", "The gap in r²SCAN is typically 20 to 30% too narrow, by our tests."], "caution": "Some of these results are doubtful; see the notes after them.", "structure": {"cell": {"a": 12.01}, "sites": [["Y", "24c", 0.125, 0, 0.25], ["Al", "16a", 0, 0, 0], ["Al", "24d", 0.375, 0, 0.25], ["O", "96h", 0.0307, 0.0504, 0.6489]], "relaxed_in": "r²SCAN", "starting_structure": "a measured one from the Crystallography Open Database"}, "values": {"host_band_gap_eV": 6.25, "stable_charges": [1, 0], "further_charges_may_be_stable": true, "transition_levels": [{"charges": "+1/0", "above_valence_band_eV": 0.96, "below_conduction_band_eV": 5.3, "kind": "hole localised at the defect"}], "formation_energy_with_fermi_level_at_valence_band_top_eV": {"+1": 2.12, "0": 3.08}, "formation_energy_with_fermi_level_in_mid_gap_eV": 3.08, "growth_for_these_energies": {"favours_the_defect": "most", "chemical_potentials_from_elements_at_0_K_eV": {"La": -7.95, "Al": -6.83}, "in_equilibrium_with": ["solid YAlO₃ from the Materials Project", "solid LaAlO₃ from the Materials Project"]}, "unpaired_electrons": {"+1": 1, "0": 0}, "capture_of_a_carrier": {"charge_before": 1, "captures": "electron", "zero_phonon_line_eV": 5.3, "relaxation_energy_eV": 1.44, "mean_phonon_energy_meV": 64, "huang_rhys_factor": 22.6, "classical_barrier_to_nonradiative_capture_eV": 2.58, "emission_peak_if_radiative_eV": 3.86, "emission_width_at_300_K_eV": 0.78}}, "ground_state": {"method": "r²SCAN", "program": "our DFT code", "energy_above_hull_meV_per_atom": 0, "magnetic_order": "none"}, "notes_on_the_results": {"notes": ["Charges from +2 to −2 were calculated, in a supercell of 80 atoms whose images lie 10.4 Å apart. There, at one mean-value k-point, away from Γ, VASP relaxed 41 defect structures with PBEsol, and then, with r²SCAN, the best at each charge that the defect held. A relaxation stops, often at its first step in the second functional, once it is predicted to gain under 4 meV more in the first or 8 meV in the second, and that gain is counted. One that runs out of steps may have up to 50 meV left. The size correction (after Kumagai and Oba) uses a static permittivity of 11.1. Each of two sites of Al had its own search through the charges. The numbers here are for the site Al1, on which the defect costs least in r²SCAN, to within 0.1 eV, in mid-gap.", "Aligned by the mean electrostatic potential, HSE06's valence-band top lies 0.84 eV below r²SCAN's, and its conduction-band bottom 0.31 eV above r²SCAN's, whose gap is 5.11 eV with the supercell's settings. Unless it is said below, a deep level stays put while those edges move, so its depth changes by that edge's shift.", "With r²SCAN, VASP also relaxed the states that are stable or nearly so in a larger supercell, of 160 atoms whose images lie 12.0 Å apart, and corrected them likewise. That changed their energies by −0.01 eV at +1 with the hole trapped, −0.16 eV at 0, −0.23 eV at −1 and −0.34 eV at −2. The results include those changes, while the structures, the relaxation that follows a capture and any other state's energy are the first cell's. Counting from the valence-band top, the first cell alone gave (+1/0) at 1.11 eV; (0/−1) at 6.18 eV. Not all of that is settled. A still larger cell might move (+1/0) and the formation energy by up to as much again, either way.", "At the level (+1/0) the hole is localised on a pair of O that were 2.61 Å apart. Its energy is taken from the orbital that it empties, in the distorted cell with that orbital filled, since r²SCAN would spread it out, and moves with the valence-band top from r²SCAN to HSE06.", "At a charge of 0, it has 6 O at 2.31 Å, where Al had 6 O at 1.92 Å. At a charge of −1, with one unpaired electron and 75% of the atoms' spin on three Y, it has 6 O at 2.30 Å, where Al had 6 O at 1.92 Å. At a charge of +1 the defect has the localised hole. It is shared by two O, which close from 2.61 to 2.31 Å and hold 55% and 24% of its orbital.", "At a charge of +1 the defect can capture an electron from the conduction-band bottom, which frees 5.30 eV. The atoms then move, by 3.6 amu^½ Å in mass-weighted distance, and give 1.44 eV to phonons, so the emission peaks at 3.86 eV. Of that relaxation, 0.40 eV is the correction for the cell's size, mostly for the ions' polarisation beyond it. The motion and its forces are only those within the cell. By the forces that set off that motion, the phonons' mean energy is 64 meV, and so the Huang–Rhys factor is 23. That makes the band 0.71 eV wide at half its height in the cold, and 0.78 eV at 300 K. The two states' parabolas cross 2.6 eV up, which is the classical barrier to capture without light. Any error in HSE06's gap passes into these energies. Stiff modes rule the phonons' mean energy, so the Huang–Rhys factor is a lower bound. The electron is taken from its band's edge, though by this method it first traps itself in this crystal, by perhaps 0.25 eV, which would lower the zero-phonon line by as much. In our tests in GaN, this method's emission peaks were 0.15 to 0.9 eV too low.", "The levels on the other site are only for information, and are from r²SCAN's energies in the first supercell, counted from HSE06's valence-band top. On Al2 it costs 0.65 eV more in mid-gap, and has (+1/0) at 1.50 eV.", "At a charge of −1, but for the move of the conduction-band bottom to HSE06's, electrons are bound hardly more deeply than in the perfect crystal, if at all, and may lie on the host. So that charge isn't counted. By this method a hole also traps itself in the perfect crystal, by 0.69 eV, so no more than the rest of its depth binds it to the defect. Whether a charge more negative than 0 is stable isn't known, since that turns on an energy that this method can't give.", "These numbers aren't settled, and are only for information. With the Fermi level at the valence-band top, the formation energy came out at 9.18 eV at a charge of −1 and 15.56 eV at −2. Counted from the valence-band top, the runs put the level (0/−1) at 6.10 eV.", "With the Fermi level at the valence-band top, the formation energy is 3.22 eV at a charge of +2. By these runs that charge is never stable, and in a larger cell the defect may not keep it.", "O₂ is taken as no richer than at 1000 K and 1 bar, and all else is at 0 K. The supercell's shape and volume were held, and the strain around this La reaches its images, so the formation energies may be too high or too low.", "This defect has no settled list of stable charges in HSE06 or DD-RSH-CAM, so the functionals aren't compared on those, or on whether it has donor or acceptor levels. The one level that can be compared is (+1/0): r²SCAN and DD-RSH-CAM put it 15% and 20% of the way up their gaps, and differ by 5% of the gap. Levels that aren't settled in HSE06 or DD-RSH-CAM are left out of this comparison, and the functionals may differ more on those. These results aren't independent: each hybrid starts from r²SCAN's structures and spins and tries no other charge, and r²SCAN takes HSE06's band edges."]}, "run_times": {"this_property": ["Our DFT code, r²SCAN single point (80 atoms, 3×3×3 k-mesh): 9 s on 16 vCPUs (AMD EPYC).", "Our DFT code, HSE06 single point with band energies (80 atoms, 2×2×2 k-mesh, bands at 1 k-point): 2.5 min on 32 vCPUs (AMD EPYC).", "Our DFT code, r²SCAN single point with band energies (80 atoms, 3×3×3 k-mesh, bands at 4 k-points): 14 s on 16 vCPUs (AMD EPYC).", "Our DFT code, r²SCAN DFPT Γ-point phonons, permittivity and Born charges with their ground state (80 atoms, 3×3×3 k-mesh, further k-points of its own for the field's response): 4.8 min on 16 vCPUs (AMD EPYC).", "pydefect, finite-size charge corrections, 53 runs: 2 to 5 s each on 4 vCPUs, summing to 2.0 min.", "Its runs, timed or not, include those on the perfect crystal, and any on an element, but not those behind its hull of competing phases."]}}